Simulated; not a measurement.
{"formula": "AuIr2S4", "space_group": "Fd-3m", "property": "relaxed structure and formation energy", "method": {"name": "r²SCAN", "program": "our DFT code", "known_error": "On compounds other than oxides and halides in our tests, it missed measured formation enthalpies by 0.06 eV per atom and volumes by 1.6% on average. Its competing phases and elements may have used any of our builds. Put on one zero, their energies agreed within 0.13 meV per atom in nine of ten, but about one magnetic run in fifty ended in another state."}, "notes": ["A learned potential took the relaxation's first steps, and DFT finished it. No distortion of lower symmetry was looked for, except any that an order of spins or orbitals brings, so the crystal may be unstable against one.", "The values with spin–orbit coupling rest on a further run, with no atom moved. All the others leave it out. In our tests on six compounds, our DFT code and VASP differed by 0.01 eV per atom on average in the coupling's effect on the formation energy.", "The hull is built from a list of measured and predicted phases of these elements, in the same method. Most of those were relaxed by a learned potential and then loosely by DFT, which in a few left the potential's cell as it was.", "In our tests the cohesive energies of 22 transition metals missed by 0.4 eV per atom on average, and a compound carries its elements' errors in proportion.", "The states at the Fermi level are averaged over about 0.1 eV.", "The formation energy is relative to fcc Au, fcc Ir and orthorhombic S₈.", "Our list of phases has no other structure of this formula, so none was compared."], "values": {"formation_energy_eV_per_atom": -0.386, "energy_above_hull_meV_per_atom": 87, "cohesive_energy_eV_per_atom": 4.6, "band_gap_eV": 0.0, "states_at_fermi_level_per_eV_per_atom": 0.7, "unenhanced_sommerfeld_coefficient_mJ_per_K2_per_mol_of_atoms": 1.66, "density_g_per_cm3": 9.23, "volume_Å3_per_atom": 18.24, "magnetic_order": "none", "formation_energy_with_spin_orbit_eV_per_atom": -0.398, "band_gap_with_spin_orbit_eV": 0.0, "states_at_fermi_level_with_spin_orbit_per_eV_per_atom": 0.63, "dimensions_of_bonding": 3, "is_polar": false, "nearest_neighbours_Å": {"Ir–S": 2.37, "Au–S": 2.45}, "neighbours": {"Au": "4 S at 2.45 Å [AuS₄ tetrahedron]", "Ir": "6 S at 2.37 Å [IrS₆ octahedron, angles 82 to 98°]", "S": "3 Ir at 2.37 Å and 1 Au at 2.45 Å"}, "shortest_distances_of_other_pairs_Å": {"Ir–Ir": 3.56}, "lowest_mixture_of_other_formulas": [{"formula": "AuIrS2", "space_group": "R-3m", "share_of_atoms": 0.571, "formation_energy_eV_per_atom": -0.438, "structure_is_from": "OQMD"}, {"formula": "IrS2", "space_group": "Pnma", "share_of_atoms": 0.429, "formation_energy_eV_per_atom": -0.52, "structure_is_from": "the Materials Project"}], "energy_above_that_mixture_meV_per_atom": 87}, "structure": {"origin_choice": 2, "cell": {"a": 10.07}, "sites": [["Au", "8a", 0.125, 0.125, 0.125], ["Ir", "16d", 0.5, 0.5, 0.5], ["S", "32e", 0.2653, 0.2653, 0.2653]], "relaxed_in": "r²SCAN", "before_relaxation": {"source": "a guess, made by putting other elements into another crystal's structure, and relaxing or resizing it with learned potentials", "space_group": "Fd-3m", "origin_choice": 2, "cell": {"a": 10.079}, "sites": [["Au", "8a", 0.125, 0.125, 0.125], ["Ir", "16d", 0.5, 0.5, 0.5], ["S", "32e", 0.266, 0.266, 0.266]]}}, "notes_on_the_results": {"notes": ["Through its 4 S, Au shares corners with 12 Ir. Through its 6 S, Ir shares edges with 6 Ir, and corners with 6 Au.", "The relaxed crystal is itself among the listed phases, one built by analogy with a form of CuIr₂S₄.", "No lower state came from starting with parallel or opposed spins. The first, coarse run had moments, which died in the relaxation."]}, "run_times": {"relaxation_and_ground_state": ["The learned potential PET-MAD, first guess at the structure, which DFT may not use (14 atoms): 15 s on 4 vCPUs (AMD EPYC).", "Our DFT code, r²SCAN single point, 8 runs (14 atoms): from 3 s (128 k-points, light settings) to 9 s (4×4×4 k-mesh, spin-polarised) on 4 vCPUs (AMD EPYC), summing to 51 s.", "Our DFT code, r²SCAN single point, 2 runs (28 atoms, 64 k-points, spin-polarised, light settings): 20 to 21 s each on 16 vCPUs (AMD EPYC).", "Our DFT code, r²SCAN relaxation, 2 runs (14 atoms, 6×6×6 k-mesh, spin-polarised, 5 steps): 10 s each on 16 vCPUs (AMD EPYC).", "Our DFT code, r²SCAN single point with band energies (14 atoms, 6×6×6 k-mesh, bands at 47 k-points): 10 s on 4 vCPUs (AMD EPYC).", "Our DFT code, r²SCAN single point with density of states (14 atoms, 4×4×4 k-mesh, 8×8×8 k-mesh for the density of states): 9 s on 4 vCPUs (AMD EPYC).", "Our DFT code, r²SCAN+SOC single point with density of states (14 atoms, 4×4×4 k-mesh, 8×8×8 k-mesh for the density of states): 16 s on 16 vCPUs (AMD EPYC).", "Together these used 26 vCPU-minutes."]}}